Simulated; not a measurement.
{"formula": "Ca2NiGa3", "space_group": "Cm", "property": "Bader charges", "method": {"name": "r²SCAN, with Bader's analysis of the density", "program": "our DFT code", "known_error": "In our tests on over 100 crystals, our DFT code's and VASP's mean charges of an element differed by 0.01 e in the median, and by about 0.3 e at most, in perchlorates, where our DFT code's match a calculation with all the electrons."}, "notes": ["Sites are numbered by element in the order of the structure's list, and are given only where an element's atoms differ by 0.05 e or more.", "A Bader charge is not an oxidation state: in a salt it's usually smaller, and in an alloy it also counts how the atoms share the space.", "Our own script averages the atoms' charges, and gives any maximum of the density on a bond between two like atoms of a non-metal or metalloid to those atoms.", "Electrons between the atoms, as in an electride, count as an atom's unless the density has a maximum there."], "structure": {"cell": {"a": 10.449, "b": 4.312, "c": 7.173, "beta": 132.58}, "sites": [["Ca", "2a", 0, 0, 0], ["Ca", "2a", 0.1097, 0, 0.5977], ["Ni", "2a", 0.3914, 0, 0.5699], ["Ga", "2a", 0.3817, 0, 0.2074], ["Ga", "2a", 0.6934, 0, 0.9846], ["Ga", "2a", 0.7388, 0, 0.4141]], "relaxed_in": "r²SCAN", "starting_structure": "a calculated one from the Alexandria database"}, "values": {"mean_charges_e": {"Ca": 1.35, "Ni": -0.82, "Ga": -0.62}, "charges_of_unlike_sites_e": {"Ga1": -0.61, "Ga2": -0.71, "Ga3": -0.54}, "mean_basin_volumes_Å3": {"Ca": 14.0, "Ni": 20.4, "Ga": 23.5}}, "ground_state": {"method": "r²SCAN", "program": "our DFT code", "energy_above_hull_meV_per_atom": 41, "magnetic_order": "none"}, "run_times": {"this_property": ["Our DFT code, r²SCAN single point with Bader charges (6 atoms, 768 k-points): 61 s on 4 vCPUs (AMD EPYC)."]}}